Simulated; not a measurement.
{"formula": "YSnF7", "space_group": "P2_1", "property": "second-order optical susceptibility", "method": {"name": "r²SCAN perturbation theory to third order, for the electrons at low frequency with the ions held", "program": "The DFT code, with our own scripts for the figures over directions", "known_error": "In our tests on 17 crystals with gaps over 1.5 eV in r²SCAN, a main entry was typically 15% from the one measured with infrared light and at worst 3 times it, in NaNO₂, and small entries were far rougher."}, "notes": ["The response has local fields but no excitons, and keeps r²SCAN's own gap, which is about 6.1 eV on its k-mesh, though a mesh can miss the band edges.", "d is half of χ⁽²⁾, in Voigt's notation with x along a, y along b and z normal to both. Symmetry, and Kleinman's at low frequency, gives the entries that aren't listed, and all change sign in the inverted crystal.", "A powder's d is Kurtz and Perry's root mean square over orientations, which ignores phase matching. The largest d is a size, without its sign.", "Miller's ratio is the powder's d over the cube of the mean linear susceptibility.", "Where a cation has a lone pair, as Pb, Bi and Sn can, r²SCAN can greatly overstate the polar distortion, as it did in PbTiO₃ and Sn₂P₂S₆.", "The values leave out spin–orbit coupling.", "The remaining notes are on the crystal's structure and ground state.", "A real form can lie above another if it is made at high pressure or temperature. DFT can also misrank two forms, as r²SCAN puts rutile above anatase, and hcp Co above bcc.", "The gap of a halide in r²SCAN is typically 25 to 35% too narrow, by our tests."], "caution": "The crystal's structure or ground state is in some doubt; see the notes after the results.", "values": {"powder_d_pm_per_V": 0.08, "largest_d_with_pump_and_harmonic_polarised_alike_pm_per_V": 0.11, "light_polarised_for_that_d": "along b", "d_pm_per_V": {"d22": 0.11, "d23": -0.08, "d14": -0.05, "d16": -0.02}, "refractive_indices_for_light_polarised": {"at θ = 85° from z and φ = 180° from x": 1.462, "along b": 1.47, "at θ = 5° from z and φ = 0° from x": 1.473}, "miller_ratio_pm_per_V": 0.049}, "structure": {"cell": {"a": 5.962, "b": 5.681, "c": 8.134, "beta": 102.74}, "sites": [["Y", "2a", 0.1563, 0, 0.1884], ["Sn", "2a", 0.3123, -0.0084, 0.7258], ["F", "2a", 0.0553, 0.2149, 0.706], ["F", "2a", 0.0384, 0.2972, 0.0192], ["F", "2a", 0.1074, 0.7143, 0.708], ["F", "2a", 0.2666, 0.9982, 0.4797], ["F", "2a", 0.3691, 0.991, 0.973], ["F", "2a", 0.4546, 0.7439, 0.2591], ["F", "2a", 0.4339, 0.2673, 0.2674]], "relaxed_in": "r²SCAN", "starting_structure": "a measured one from the Crystallography Open Database"}, "ground_state": {"method": "r²SCAN", "program": "dft", "energy_above_hull_meV_per_atom": 8, "magnetic_order": "none"}, "notes_on_the_results": {"notes": ["The remaining notes are on the crystal's structure and ground state.", "The crystal lies 8 meV per atom above another structure of this formula, one from the Materials Project in space group P2_1/c."]}, "run_times": {"this_property": ["r²SCAN DFPT Raman tensors and χ⁽²⁾ with their ground state (18 atoms, 18 k-points, 48-point k-mesh for the density and further k-points of its own for the field's response): 39 s on 16 vCPUs (AMD EPYC)."]}}